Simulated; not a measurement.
{"formula": "TaRh6Be5", "space_group": "Immm", "property": "relaxed structure and formation energy", "method": {"name": "r²SCAN", "program": "dft", "known_error": "On alloys and other crystals with few anions or none in our tests, it missed measured formation enthalpies by 0.05 eV per atom and volumes by 1.5% on average. Its competing phases and elements may have used any of our builds. Put on one zero, their energies agreed within 0.13 meV per atom in nine of ten, but about one magnetic run in fifty ended in another state."}, "notes": ["A learned potential took the relaxation's first steps, and DFT finished it. No distortion of lower symmetry was looked for, except any that an order of spins or orbitals brings, so the crystal may be unstable against one.", "The values with spin–orbit coupling rest on a further run, with no atom moved. All the others leave it out.", "The hull is built from a list of measured and predicted phases of these elements, in the same method. Most of those were relaxed by a learned potential and then loosely by DFT, which in a few left the potential's cell as it was.", "In our tests the cohesive energies of 22 transition metals missed by 0.4 eV per atom on average, and a compound carries its elements' errors in proportion.", "The states at the Fermi level are averaged over about 0.1 eV.", "A label such as Rh1 counts that element's sites, in the structure's order.", "The formation energy is relative to bcc Ta, fcc Rh and hcp Be.", "Our list of phases has no other structure of this formula, so none was compared."], "values": {"formation_energy_eV_per_atom": -0.677, "energy_above_hull_meV_per_atom": 0, "cohesive_energy_eV_per_atom": 5.64, "band_gap_eV": 0.0, "states_at_fermi_level_per_eV_per_atom": 0.22, "unenhanced_sommerfeld_coefficient_mJ_per_K2_per_mol_of_atoms": 0.53, "density_g_per_cm3": 10.05, "volume_Å3_per_atom": 11.61, "magnetic_order": "none", "formation_energy_with_spin_orbit_eV_per_atom": -0.676, "band_gap_with_spin_orbit_eV": 0.0, "states_at_fermi_level_with_spin_orbit_per_eV_per_atom": 0.23, "dimensions_of_bonding": 3, "is_polar": false, "nearest_neighbours_Å": {"Rh–Be": 2.4, "Ta–Rh": 2.54}, "neighbours": {"Ta": "8 Rh at 2.54 Å and 6 Be (4 at 2.80 and 2 at 2.86 Å)", "Rh1": "6 Be (2 at 2.42, 2 at 2.45 and 2 at 2.47 Å), 2 Ta at 2.54 Å and 6 Rh (1 at 2.65, 4 at 2.89 and 1 at 3.08 Å)", "Rh2": "7 Be at 2.40 to 2.51 Å, 1 Ta at 2.54 Å and 6 Rh at 2.76 to 2.97 Å", "Be1": "8 Rh (4 at 2.42 and 4 at 2.48 Å) and 2 Ta at 2.86 Å", "Be2": "8 Rh (2 at 2.40 and 6 at 2.45 Å) [cube]", "Be3": "8 Rh (2 at 2.44, 2 at 2.47 and 4 at 2.51 Å) and 2 Ta at 2.80 Å"}, "shortest_distances_of_other_pairs_Å": {"Be–Be": 2.86}, "lowest_mixture_of_other_formulas": [{"formula": "TaRh4Be3", "space_group": "P4/mmm", "share_of_atoms": 0.667, "formation_energy_eV_per_atom": -0.697, "structure_is_from": "Alexandria"}, {"formula": "RhBe", "space_group": "Pm-3m", "share_of_atoms": 0.333, "formation_energy_eV_per_atom": -0.631, "structure_is_from": "the Materials Project"}], "energy_above_that_mixture_meV_per_atom": -2}, "structure": {"cell": {"a": 4.048, "b": 5.726, "c": 12.021}, "sites": [["Ta", "2a", 0, 0, 0], ["Rh", "4h", 0, 0.2311, 0.5], ["Rh", "8l", 0, 0.2593, 0.1717], ["Be", "2d", 0.5, 0, 0.5], ["Be", "4i", 0, 0, 0.3285], ["Be", "4j", 0.5, 0, 0.1609]], "relaxed_in": "r²SCAN", "before_relaxation": {"source": "a calculated one from the Alexandria database", "space_group": "Immm", "cell": {"a": 4.078, "b": 5.783, "c": 12.081}, "sites": [["Ta", "2a", 0, 0, 0], ["Rh", "4h", 0, 0.2305, 0.5], ["Rh", "8l", 0, 0.2603, 0.1718], ["Be", "2d", 0.5, 0, 0.5], ["Be", "4i", 0, 0, 0.3281], ["Be", "4j", 0.5, 0, 0.161]]}}, "notes_on_the_results": {"notes": ["The relaxed crystal is itself among the listed phases, one from Alexandria.", "No lower state came from starting with parallel spins."]}, "run_times": {"relaxation_and_ground_state": ["The learned potential PET-MAD, first guess at the structure, which DFT may not use (12 atoms): 12 s on 4 vCPUs (AMD EPYC).", "r²SCAN single point, 5 runs (12 atoms): from 10 s (240 k-points, light settings) to 22 s (576 k-points) on 4 vCPUs (Intel Xeon), summing to 85 s.", "r²SCAN relaxation (12 atoms, 243 k-points, 5 steps): 8 s on 16 vCPUs (Intel Xeon).", "r²SCAN single point with band energies (12 atoms, 320 k-points, bands at 249 k-points): 13 s on 16 vCPUs (Intel Xeon).", "r²SCAN single point with density of states (12 atoms, 135 k-points, 1,080-point k-mesh for the density of states): 7 s on 16 vCPUs (Intel Xeon).", "r²SCAN+SOC single point with density of states (12 atoms, 135 k-points, 1,080-point k-mesh for the density of states): 20 s on 16 vCPUs (Intel Xeon).", "Together these used 19 vCPU-minutes."]}}